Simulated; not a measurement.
{"formula": "CsTl2Br4", "space_group": "Cmcm", "property": "Bader charges", "method": {"name": "r²SCAN+rVV10, with Bader's analysis of the density", "program": "our DFT code", "known_error": "In our tests on over 100 crystals, our DFT code's and VASP's mean charges of an element differed by 0.01 e in the median, and by about 0.3 e at most, in perchlorates, where our DFT code's match a calculation with all the electrons."}, "notes": ["Sites are numbered by element in the order of the structure's list, and are given only where an element's atoms differ by 0.05 e or more.", "A Bader charge is not an oxidation state: in a salt it's usually smaller, and in an alloy it also counts how the atoms share the space.", "Our own script averages the atoms' charges, and gives any maximum of the density on a bond between two like atoms of a non-metal or metalloid to those atoms.", "Electrons between the atoms, as in an electride, count as an atom's unless the density has a maximum there.", "The values leave out spin–orbit coupling."], "values": {"mean_charges_e": {"Cs": 0.85, "Tl": 0.76, "Br": -0.59}, "charges_of_unlike_sites_e": {"Br1": -0.55, "Br2": -0.58, "Br3": -0.62}, "mean_basin_volumes_Å3": {"Cs": 39.2, "Tl": 28.1, "Br": 39.5}}, "structure": {"cell": {"a": 4.716, "b": 13.373, "c": 16.068}, "sites": [["Cs", "4c", 0, 0.1111, 0.25], ["Tl", "8f", 0, 0.3715, 0.0676], ["Br", "4a", 0, 0, 0], ["Br", "4c", 0, 0.4044, 0.25], ["Br", "8f", 0, 0.2796, 0.6056]], "relaxed_in": "r²SCAN+rVV10", "starting_structure": "a calculated one from the Alexandria database"}, "ground_state": {"method": "r²SCAN+rVV10", "program": "our DFT code", "energy_above_hull_meV_per_atom": 83, "magnetic_order": "none"}, "run_times": {"this_property": ["Our DFT code, r²SCAN+rVV10 single point with Bader charges (14 atoms, 225 k-points): 16 s on 16 vCPUs (AMD EPYC)."]}}